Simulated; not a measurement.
{"formula": "Ca2ScRh7As3", "space_group": "I-4m2", "property": "relaxed structure and formation energy", "method": {"name": "r²SCAN", "program": "dft", "known_error": "On compounds other than oxides and halides in our tests, it missed measured formation enthalpies by 0.06 eV per atom and volumes by 1.6% on average. Its competing phases and elements may have used any of our builds. Put on one zero, their energies agreed within 0.13 meV per atom in nine of ten, but about one magnetic run in fifty ended in another state."}, "notes": ["A learned potential took the relaxation's first steps, and DFT finished it. No distortion of lower symmetry was looked for, except any that an order of spins or orbitals brings, so the crystal may be unstable against one.", "The hull is built from a list of measured and predicted phases of these elements, in the same method. Most of those were relaxed by a learned potential and then loosely by DFT, which in a few left the potential's cell as it was.", "In our tests the cohesive energies of 22 transition metals missed by 0.4 eV per atom on average, and a compound carries its elements' errors in proportion.", "The states at the Fermi level are averaged over about 0.1 eV.", "A label such as Rh1 counts that element's sites, in the structure's order.", "Our list of phases has no other structure of this formula, so none was compared."], "values": {"formation_energy_eV_per_atom": -0.786, "energy_above_hull_meV_per_atom": 35, "cohesive_energy_eV_per_atom": 5.01, "band_gap_eV": 0.0, "states_at_fermi_level_per_eV_per_atom": 0.73, "unenhanced_sommerfeld_coefficient_mJ_per_K2_per_mol_of_atoms": 1.73, "density_g_per_cm3": 7.91, "volume_Å3_per_atom": 17.29, "magnetic_order": "none", "dimensions_of_bonding": 3, "is_polar": false, "nearest_neighbours_Å": {"Rh–As": 2.32, "Rh–Rh": 2.77, "Sc–Rh": 2.77, "Ca–As": 3.08}, "neighbours": {"Ca": "6 As (4 at 3.08 and 2 at 3.18 Å) and 8 Rh (4 at 3.16, 2 at 3.20 and 2 at 3.21 Å) [CaAs₆ trigonal prism]", "Sc": "12 Rh (4 at 2.77, 4 at 2.78 and 4 at 2.87 Å) [cuboctahedron]", "Rh1": "8 Rh (4 at 2.77 and 4 at 2.78 Å) and 4 Sc at 2.87 Å", "Rh2": "3 As (2 at 2.32 and 1 at 2.43 Å) [RhAs₃ trigonal plane]", "Rh3 and Rh4": "2 As at 2.44 to 2.45 Å (112° apart), 2 Sc at 2.77 to 2.78 Å and 6 Rh at 2.77 to 2.87 Å", "As1": "4 Rh at 2.32 Å and 4 Ca at 3.18 Å [AsRh₄ tetrahedron, angles 104 to 122°]", "As2": "5 Rh (1 at 2.43, 2 at 2.44 and 2 at 2.45 Å) and 4 Ca at 3.08 Å"}, "lowest_mixture_of_other_formulas": [{"formula": "Ca5Rh19As12", "space_group": "P-62m", "share_of_atoms": 0.404, "formation_energy_eV_per_atom": -0.804, "structure_is_by_analogy": true}, {"formula": "Sc2Rh5As", "space_group": "Pbam", "share_of_atoms": 0.247, "formation_energy_eV_per_atom": -0.863, "structure_is_from": "Alexandria"}, {"formula": "Ca3Rh2As2", "space_group": "Pbcm", "share_of_atoms": 0.228, "formation_energy_eV_per_atom": -1.043, "structure_is_from": "Alexandria"}, {"formula": "ScRh7", "space_group": "Fm-3m", "share_of_atoms": 0.12, "formation_energy_eV_per_atom": -0.364, "structure_is_from": "Alexandria"}], "energy_above_that_mixture_meV_per_atom": 35}, "structure": {"cell": {"a": 4.058, "c": 27.305}, "sites": [["Ca", "4e", 0, 0, 0.1603], ["Sc", "2a", 0, 0, 0], ["Rh", "2b", 0, 0, 0.5], ["Rh", "4e", 0, 0, 0.2915], ["Rh", "4f", 0, 0.5, 0.0696], ["Rh", "4f", 0, 0.5, 0.5692], ["As", "2c", 0, 0.5, 0.25], ["As", "4e", 0, 0, 0.3806]], "relaxed_in": "r²SCAN", "before_relaxation": {"source": "a calculated one, made by putting other elements into a structure from the Materials Project or the Crystallography Open Database and relaxing it with the learned potential PET-OMat", "space_group": "I-4m2", "cell": {"a": 4.106, "c": 27.258}, "sites": [["Ca", "4e", 0, 0, 0.1604], ["Sc", "2a", 0, 0, 0], ["Rh", "2b", 0, 0, 0.5], ["Rh", "4e", 0, 0, 0.2925], ["Rh", "4f", 0, 0.5, 0.0693], ["Rh", "4f", 0, 0.5, 0.5695], ["As", "2c", 0, 0.5, 0.25], ["As", "4e", 0, 0, 0.3811]]}}, "notes_on_the_results": {"notes": ["Through its 6 As, Ca shares faces with 2 Ca, edges with 2 Ca and 9 Rh, and corners with 8 Ca (Ca–As–Ca 126 to 137°) and 10 Rh. Through its 3 As, Rh2 shares edges with 5 Ca, and corners with 2 Ca and 10 Rh (Rh–As–Rh 104 to 124°). Through their 2 As, Rh3 and Rh4 each share edges with 2 Ca, and corners with 4 Ca and 8 Rh (Rh–As–Rh 72 to 124°). That count leaves out Sc.", "The formation energy is relative to fcc Ca, hcp Sc (ferromagnetic in r²SCAN, unlike the real metal; the moments lower that metal by about 40 meV per Sc atom), fcc Rh and black As (not its usual form).", "No lower state came from starting with parallel or opposed spins."]}, "run_times": {"relaxation_and_ground_state": ["The learned potential PET-MAD, first guess at the structure, which DFT may not use (13 atoms): 11 s on 4 vCPUs (AMD EPYC).", "r²SCAN single point, 7 runs (13 atoms): from 14 s (144 k-points, light settings) to 37 s (144 k-points, spin-polarised, light settings) on 4 vCPUs (AMD EPYC), summing to 3.0 min.", "r²SCAN single point, 3 runs (26 atoms, spin-polarised, light settings): from 27 s (72 k-points) to 44 s (100 k-points) on 16 vCPUs (AMD EPYC), summing to 1.7 min.", "r²SCAN relaxation (13 atoms, 243 k-points, 5 steps): 13 s on 16 vCPUs (AMD EPYC).", "r²SCAN single point with band energies (13 atoms, 200 k-points, bands at 106 k-points): 21 s on 16 vCPUs (AMD EPYC).", "Together these used 49 vCPU-minutes."]}}